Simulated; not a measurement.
{"material": "amorphous PYO₄ on InGaAs₂", "family": "amorphous insulators on silicon, germanium and other cubic channels", "design": {"channel": "InGaAs2", "host": "P", "guest": "Y", "share": 0.5, "nitrogen": 0}, "what": "one periodic stack of amorphous PYO₄ and InGaAs₂(001), with two interfaces", "formula": "Ga24In24Y24As40O108P24", "method": "A stack is periodic, with two abrupt interfaces on InGaAs₂(001), and has no native oxide, interlayer, hydrogen or fixed charge. Both of the channel's faces end in Ga and In. The insulator has just enough extra anions to take the electrons of the faces' cut bonds. The channel is an unstrained, ordered cell of eight atoms, and not a random alloy. The insulator was melted and quenched between the faces by the learned potential PET-MAD, with every mass set to 25 u, under restraints that keep the channel whole, its back bonds free of anions, the anions apart and the film unpolarised. Then r²SCAN relaxed it for up to about eight steps at one k-point, with the channel's inner planes held, and lined up the two sides by the potentials at their atoms. The insulator's edges are medians over 6 cells of the glass alone, which PET-MAD quenched and r²SCAN relaxed. They are from PBE0 with 1/ε∞ of exact exchange, in one snapshot of PET-MAD's zero-point and 300 K vibrations. The channel's edges are HSE06's at r²SCAN's lattice, with the valence edge raised as spin–orbit coupling raises r²SCAN's. The code is our DFT code, but for the channel's lattice and spin–orbit shift and the glass's ε∞, which are VASP's.", "check_against_measurements": {"summary": "This method failed its check, against internal photoemission from one group on 12 channels and photoemission from seven groups on silicon. Between channels, a change in the insulator's conduction edge over the channel's valence edge was 0.68 eV off (root mean square), where 0.5 was allowed and predicting no change gives 0.70. A change of insulator was 0.69 eV off for electrons, against 0.64, and 0.87 for holes, against 0.92. Without silica, both were about twice as far off as predicting no change. Against internal photoemission, the conduction edges of insulators other than silica lay 0.5 eV too low on silicon, on average, and 0.5 eV too high on germanium. Barriers for holes were 0.7 eV too high on average, and Al₂O₃'s and HfO₂'s on silicon 0.9 to 2.3 eV too high. Nine of the alloy channels weren't compared, SiGe among them. The channel's gap, which the barrier for electrons subtracts, is unchecked, as are the density, the permittivity and the bonds.", "properties": {}}, "caveats": ["The potential feels no long-range field, and it sets where the ions near the interface end up, and so the interface's dipole. Melting eight pairs again in r²SCAN moved their mean barriers by up to 0.7 eV, and the standard errors leave that out.", "A stack has a gap if r²SCAN gives it over 0.3 eV at its one k-point. The others are averaged in, and the mean is unsound if they are the majority.", "By our own rule, a cell is partly crystallised if its cations' strongest Bragg peak is over half a perfect crystal's. Glassy ones have 0.15 to 0.4 of it, and some lie between.", "The hybrid's gaps of these glasses can miss those of real films by about 2 eV either way. Silica's is 9.9 eV against a measured 8.9 (Afanas'ev and Stesmans, 2000)."], "this_stack": {"electron_barrier_ev": 4.411, "hole_barrier_ev": 3.142, "r2scan_gap_at_one_k_point_ev": 1.535}, "mean_of_all_stacks": {"electron_barrier_ev": 4.321, "hole_barrier_ev": 3.231, "percent_with_a_gap": 100.0}, "partly_crystallised": false, "strongest_bragg_peak_of_the_cations": 0.167, "mean_atom_of_the_channel_faces": {"bonds_to_insulator_anions": 2.188, "bonds_to_insulator_cations": 0.062, "bonds_along_the_face": 0.0, "share_with_under_four_bonds": 0.0}, "largest_force_left_ev_angstrom": 0.122, "quench_ps": 13.8, "structure_from_learned_potential": {"lattice_angstrom": [[11.782, 0.0, 0.0], [0.0, 11.782, 0.0], [0.0, 0.0, 32.747]], "sites_fractional": [["Ga", 0.9836, 0.9732, 0.4497], ["In", 0.2887, 0.2754, 0.4579], ["Ga", 0.0132, 0.4886, 0.4541], ["In", 0.2706, 0.7731, 0.4339], ["Ga", 0.5014, 0.9764, 0.4419], ["In", 0.7446, 0.2534, 0.4477], ["Ga", 0.4862, 0.4867, 0.4398], ["In", 0.7761, 0.7679, 0.4636], ["As", 0.1263, 0.365, 0.4084], ["As", 0.3919, 0.1302, 0.4083], ["As", 0.1052, 0.8753, 0.4002], ["As", 0.3925, 0.6267, 0.3969], ["As", 0.6142, 0.3702, 0.4002], ["As", 0.8934, 0.1295, 0.4073], ["As", 0.6376, 0.8644, 0.4045], ["As", 0.8891, 0.6246, 0.4123], ["Ga", 0.0042, 0.2508, 0.361], ["In", 0.2522, 0.0079, 0.3607], ["Ga", 0.9933, 0.7416, 0.3596], ["In", 0.2466, 0.4958, 0.3595], ["Ga", 0.4987, 0.2462, 0.3579], ["In", 0.757, 0.0058, 0.361], ["Ga", 0.5117, 0.7575, 0.358], ["In", 0.7567, 0.5076, 0.3615], ["As", 0.1151, 0.125, 0.3148], ["As", 0.385, 0.375, 0.3148], ["As", 0.1151, 0.625, 0.3148], ["As", 0.385, 0.875, 0.3148], ["As", 0.6151, 0.125, 0.3148], ["As", 0.885, 0.375, 0.3148], ["As", 0.6151, 0.625, 0.3148], ["As", 0.885, 0.875, 0.3148], ["Ga", 0.0, 0.0, 0.2698], ["In", 0.25, 0.25, 0.2698], ["Ga", 0.0, 0.5, 0.2698], ["In", 0.25, 0.75, 0.2698], ["Ga", 0.5, 0.0, 0.2698], ["In", 0.75, 0.25, 0.2698], ["Ga", 0.5, 0.5, 0.2698], ["In", 0.75, 0.75, 0.2698], ["As", 0.1151, 0.375, 0.2249], ["As", 0.385, 0.125, 0.2249], ["As", 0.1151, 0.875, 0.2249], ["As", 0.385, 0.625, 0.2249], ["As", 0.6151, 0.375, 0.2249], ["As", 0.885, 0.125, 0.2249], ["As", 0.6151, 0.875, 0.2249], ["As", 0.885, 0.625, 0.2249], ["Ga", 0.0, 0.25, 0.1799], ["In", 0.25, 0.0, 0.1799], ["Ga", 0.0, 0.75, 0.1799], ["In", 0.25, 0.5, 0.1799], ["Ga", 0.5, 0.25, 0.1799], ["In", 0.75, 0.0, 0.1799], ["Ga", 0.5, 0.75, 0.1799], ["In", 0.75, 0.5, 0.1799], ["As", 0.1151, 0.125, 0.1349], ["As", 0.385, 0.375, 0.1349], ["As", 0.1151, 0.625, 0.1349], ["As", 0.385, 0.875, 0.1349], ["As", 0.6151, 0.125, 0.1349], ["As", 0.885, 0.375, 0.1349], ["As", 0.6151, 0.625, 0.1349], ["As", 0.885, 0.875, 0.1349], ["Ga", 0.0048, 0.0009, 0.0901], ["In", 0.2419, 0.2566, 0.0907], ["Ga", 0.9949, 0.5025, 0.087], ["In", 0.2437, 0.7535, 0.0898], ["Ga", 0.5045, 0.9999, 0.0935], ["In", 0.7439, 0.2598, 0.087], ["Ga", 0.5042, 0.4976, 0.0903], ["In", 0.7511, 0.7483, 0.0881], ["As", 0.1166, 0.3809, 0.0416], ["As", 0.386, 0.126, 0.0536], ["As", 0.1073, 0.8748, 0.0419], ["As", 0.399, 0.6366, 0.0506], ["As", 0.6087, 0.3851, 0.0365], ["As", 0.8986, 0.1391, 0.0468], ["As", 0.618, 0.8874, 0.0469], ["As", 0.8734, 0.6205, 0.0375], ["Ga", 0.0154, 0.2439, 0.9958], ["In", 0.293, 0.9676, 0.0121], ["Ga", 0.9676, 0.7709, 0.9951], ["In", 0.2614, 0.52, 0.008], ["Ga", 0.4793, 0.2433, 0.0022], ["In", 0.778, 0.9975, 0.0082], ["Ga", 0.5009, 0.7631, 0.0021], ["In", 0.705, 0.5439, 0.9846], ["O", 0.9142, 0.4767, 0.886], ["Y", 0.0582, 0.5064, 0.5674], ["O", 0.807, 0.276, 0.6886], ["O", 0.4158, 0.0294, 0.6349], ["Y", 0.8003, 0.4791, 0.8031], ["P", 0.483, 0.5166, 0.7947], ["O", 0.7235, 0.2033, 0.5928], ["O", 0.7067, 0.0168, 0.543], ["O", 0.361, 0.53, 0.9541], ["O", 0.9158, 0.626, 0.5818], ["O", 0.35, 0.9479, 0.7041], ["Y", 0.1147, 0.0767, 0.8587], ["O", 0.7137, 0.9876, 0.6557], ["O", 0.2259, 0.4091, 0.552], ["O", 0.1638, 0.9931, 0.9211], ["Y", 0.6208, 0.3437, 0.5661], ["O", 0.9693, 0.2979, 0.947], ["P", 0.6258, 0.0944, 0.937], ["P", 0.8754, 0.3175, 0.5177], ["Y", 0.0808, 0.3704, 0.8957], ["O", 0.2971, 0.2271, 0.5211], ["P", 0.1075, 0.2466, 0.7464], ["O", 0.3988, 0.0636, 0.8794], ["O", 0.3127, 0.0793, 0.9594], ["Y", 0.9025, 0.0107, 0.5361], ["O", 0.2736, 0.1331, 0.8224], ["P", 0.1913, 0.105, 0.944], ["O", 0.7629, 0.764, 0.575], ["O", 0.8404, 0.8539, 0.9774], ["O", 0.2906, 0.2492, 0.5968], ["P", 0.053, 0.7705, 0.6911], ["P", 0.0416, 0.126, 0.6246], ["O", 0.6266, 0.2487, 0.7277], ["O", 0.7992, 0.8062, 0.7205], ["O", 0.3799, 0.5725, 0.7032], ["O", 0.2469, 0.7065, 0.8219], ["P", 0.799, 0.517, 0.9012], ["P", 0.3917, 0.4491, 0.7146], ["O", 0.1757, 0.5484, 0.7675], ["O", 0.7999, 0.6282, 0.927], ["O", 0.2347, 0.7362, 0.9168], ["O", 0.3939, 0.855, 0.9771], ["O", 0.9591, 0.8354, 0.5619], ["O", 0.2893, 0.3974, 0.9035], ["P", 0.3993, 0.1311, 0.8396], ["O", 0.3635, 0.4343, 0.4696], ["O", 0.2929, 0.3793, 0.7018], ["O", 0.2824, 0.9217, 0.5489], ["O", 0.8267, 0.8742, 0.8765], ["P", 0.1383, 0.6759, 0.9404], ["O", 0.1562, 0.121, 0.647], ["Y", 0.1779, 0.3257, 0.6539], ["O", 0.0166, 0.1827, 0.7695], ["O", 0.2575, 0.8935, 0.6359], ["O", 0.7921, 0.1202, 0.7419], ["O", 0.3913, 0.8782, 0.4577], ["O", 0.6103, 0.6961, 0.9691], ["O", 0.5991, 0.5321, 0.4758], ["Y", 0.3436, 0.0625, 0.7565], ["P", 0.3009, 0.8267, 0.8288], ["O", 0.5752, 0.6814, 0.629], ["O", 0.7458, 0.4279, 0.9314], ["O", 0.6036, 0.969, 0.9259], ["Y", 0.2808, 0.5597, 0.5138], ["Y", 0.8458, 0.976, 0.6961], ["O", 0.401, 0.806, 0.8583], ["P", 0.6133, 0.0743, 0.5175], ["O", 0.9171, 0.3732, 0.4772], ["O", 0.4284, 0.501, 0.8368], ["O", 0.9933, 0.2358, 0.8592], ["O", 0.9754, 0.6859, 0.7176], ["O", 0.9108, 0.1933, 0.5186], ["O", 0.5021, 0.4056, 0.9198], ["O", 0.4682, 0.6348, 0.7784], ["O", 0.1768, 0.7369, 0.7032], ["O", 0.3798, 0.7045, 0.5997], ["O", 0.4117, 0.436, 0.7625], ["Y", 0.7373, 0.6089, 0.616], ["P", 0.3153, 0.3139, 0.5565], ["P", 0.5267, 0.2539, 0.6951], ["O", 0.1266, 0.5623, 0.9172], ["Y", 0.2937, 0.688, 0.7532], ["O", 0.5312, 0.9802, 0.501], ["O", 0.4445, 0.2511, 0.8457], ["O", 0.2206, 0.9092, 0.8502], ["O", 0.098, 0.5302, 0.4975], ["P", 0.8364, 0.683, 0.7184], ["O", 0.9868, 0.4641, 0.7936], ["O", 0.958, 0.9963, 0.8295], ["O", 0.722, 0.4288, 0.6125], ["O", 0.7511, 0.097, 0.9544], ["O", 0.1192, 0.1267, 0.9827], ["O", 0.6524, 0.1273, 0.4773], ["O", 0.4574, 0.6342, 0.5204], ["Y", 0.2833, 0.5813, 0.8731], ["Y", 0.7284, 0.8078, 0.9277], ["O", 0.0271, 0.2562, 0.6153], ["O", 0.4523, 0.8262, 0.6575], ["O", 0.4319, 0.3695, 0.5575], ["O", 0.6388, 0.5512, 0.5499], ["O", 0.8795, 0.6986, 0.5116], ["O", 0.1559, 0.34, 0.7781], ["O", 0.2567, 0.7347, 0.4953], ["O", 0.167, 0.6581, 0.5667], ["P", 0.761, 0.2416, 0.7288], ["O", 0.1663, 0.6563, 0.9859], ["P", 0.4866, 0.7635, 0.6153], ["O", 0.1434, 0.4918, 0.6286], ["O", 0.936, 0.0895, 0.6474], ["O", 0.8008, 0.6251, 0.6789], ["Y", 0.869, 0.1857, 0.8088], ["O", 0.3682, 0.3224, 0.9719], ["O", 0.2053, 0.1679, 0.7373], ["O", 0.0277, 0.7458, 0.9427], ["O", 0.1765, 0.1988, 0.9123], ["O", 0.7437, 0.3238, 0.512], ["O", 0.7835, 0.0785, 0.857], ["O", 0.6317, 0.7299, 0.5023], ["O", 0.4675, 0.0738, 0.8052], ["O", 0.547, 0.1276, 0.9728], ["O", 0.6292, 0.1878, 0.9047], ["O", 0.0593, 0.0591, 0.5842], ["P", 0.5861, 0.611, 0.5134], ["O", 0.796, 0.32, 0.7636], ["Y", 0.6157, 0.0597, 0.6125], ["Y", 0.345, 0.913, 0.9122], ["O", 0.7191, 0.5345, 0.8643], ["O", 0.5631, 0.2238, 0.6528], ["Y", 0.2625, 0.0547, 0.5918], ["O", 0.3267, 0.8659, 0.7846], ["O", 0.5458, 0.153, 0.5457], ["O", 0.85, 0.9265, 0.4754], ["Y", 0.2132, 0.666, 0.6317], ["P", 0.3822, 0.4095, 0.9361], ["O", 0.9126, 0.3806, 0.5561], ["P", 0.3639, 0.9289, 0.6592], ["Y", 0.8362, 0.2229, 0.9048], ["O", 0.8066, 0.6137, 0.7562], ["O", 0.0196, 0.8907, 0.701], ["Y", 0.1352, 0.8259, 0.5327], ["O", 0.1581, 0.4679, 0.8385], ["O", 0.9438, 0.0428, 0.9031], ["O", 0.0447, 0.7403, 0.6461], ["Y", 0.425, 0.8294, 0.5229], ["O", 0.765, 0.3107, 0.8459], ["O", 0.6008, 0.4629, 0.7973], ["O", 0.4334, 0.1881, 0.7144], ["P", 0.8773, 0.9902, 0.8673], ["Y", 0.5869, 0.3523, 0.8634], ["O", 0.522, 0.8572, 0.5854], ["P", 0.8765, 0.7326, 0.557], ["O", 0.5012, 0.3901, 0.6949], ["Y", 0.8396, 0.2958, 0.6249], ["P", 0.1152, 0.4616, 0.7936], ["O", 0.0587, 0.9751, 0.4988], ["O", 0.0661, 0.3067, 0.7082]]}, "structure_after_r2scan": {"lattice_angstrom": [[11.782, 0.0, 0.0], [0.0, 11.782, 0.0], [0.0, 0.0, 32.747]], "sites_fractional": [["Ga", 0.9757, 0.9669, 0.4501], ["In", 0.281, 0.269, 0.4594], ["Ga", 0.0044, 0.4813, 0.4548], ["In", 0.2606, 0.7652, 0.4343], ["Ga", 0.4913, 0.9711, 0.4415], ["In", 0.7365, 0.2453, 0.4473], ["Ga", 0.477, 0.4812, 0.4403], ["In", 0.7645, 0.7631, 0.4637], ["As", 0.1209, 0.3596, 0.4091], ["As", 0.3873, 0.1283, 0.4084], ["As", 0.0992, 0.8719, 0.4001], ["As", 0.3871, 0.6229, 0.3972], ["As", 0.6085, 0.3665, 0.4006], ["As", 0.8889, 0.1262, 0.4077], ["As", 0.6302, 0.8603, 0.4047], ["As", 0.8851, 0.6221, 0.4129], ["Ga", 0.0003, 0.2476, 0.361], ["In", 0.2488, 0.0043, 0.3613], ["Ga", 0.9895, 0.7377, 0.3595], ["In", 0.242, 0.4911, 0.3601], ["Ga", 0.4953, 0.2434, 0.3577], ["In", 0.7526, 0.0015, 0.3615], ["Ga", 0.5071, 0.7534, 0.358], ["In", 0.7533, 0.5043, 0.3623], ["As", 0.1151, 0.125, 0.3148], ["As", 0.385, 0.375, 0.3148], ["As", 0.1151, 0.625, 0.3148], ["As", 0.385, 0.875, 0.3148], ["As", 0.6151, 0.125, 0.3148], ["As", 0.885, 0.375, 0.3148], ["As", 0.6151, 0.625, 0.3148], ["As", 0.885, 0.875, 0.3148], ["Ga", 0.0, 0.0, 0.2698], ["In", 0.25, 0.25, 0.2698], ["Ga", 0.0, 0.5, 0.2698], ["In", 0.25, 0.75, 0.2698], ["Ga", 0.5, 0.0, 0.2698], ["In", 0.75, 0.25, 0.2698], ["Ga", 0.5, 0.5, 0.2698], ["In", 0.75, 0.75, 0.2698], ["As", 0.1151, 0.375, 0.2249], ["As", 0.385, 0.125, 0.2249], ["As", 0.1151, 0.875, 0.2249], ["As", 0.385, 0.625, 0.2249], ["As", 0.6151, 0.375, 0.2249], ["As", 0.885, 0.125, 0.2249], ["As", 0.6151, 0.875, 0.2249], ["As", 0.885, 0.625, 0.2249], ["Ga", 0.0, 0.25, 0.1799], ["In", 0.25, 0.0, 0.1799], ["Ga", 0.0, 0.75, 0.1799], ["In", 0.25, 0.5, 0.1799], ["Ga", 0.5, 0.25, 0.1799], ["In", 0.75, 0.0, 0.1799], ["Ga", 0.5, 0.75, 0.1799], ["In", 0.75, 0.5, 0.1799], ["As", 0.1151, 0.125, 0.1349], ["As", 0.385, 0.375, 0.1349], ["As", 0.1151, 0.625, 0.1349], ["As", 0.385, 0.875, 0.1349], ["As", 0.6151, 0.125, 0.1349], ["As", 0.885, 0.375, 0.1349], ["As", 0.6151, 0.625, 0.1349], ["As", 0.885, 0.875, 0.1349], ["Ga", 0.0042, 0.0015, 0.0903], ["In", 0.2393, 0.2584, 0.0906], ["Ga", 0.9941, 0.5033, 0.0869], ["In", 0.2436, 0.7526, 0.0895], ["Ga", 0.5016, 0.0022, 0.0932], ["In", 0.7428, 0.2598, 0.0871], ["Ga", 0.5034, 0.4987, 0.0898], ["In", 0.748, 0.7504, 0.088], ["As", 0.1154, 0.3829, 0.041], ["As", 0.3831, 0.1286, 0.0526], ["As", 0.1081, 0.8762, 0.0421], ["As", 0.3991, 0.6377, 0.049], ["As", 0.6082, 0.386, 0.0362], ["As", 0.8979, 0.1395, 0.0485], ["As", 0.6137, 0.8896, 0.0463], ["As", 0.8698, 0.6203, 0.0383], ["Ga", 0.0086, 0.2461, 0.9968], ["In", 0.2921, 0.9693, 0.0108], ["Ga", 0.963, 0.7737, 0.9983], ["In", 0.2652, 0.5171, 0.0063], ["Ga", 0.4717, 0.2525, 0.002], ["In", 0.771, 0.0053, 0.0082], ["Ga", 0.4978, 0.7667, 0.0001], ["In", 0.7029, 0.5464, 0.9844], ["O", 0.9032, 0.4713, 0.8848], ["Y", 0.0464, 0.4933, 0.5686], ["O", 0.7985, 0.2886, 0.6882], ["O", 0.4018, 0.0189, 0.6349], ["Y", 0.7927, 0.4741, 0.8047], ["P", 0.4706, 0.5055, 0.7965], ["O", 0.7095, 0.1939, 0.5919], ["O", 0.6955, 0.0086, 0.5422], ["O", 0.3551, 0.5371, 0.9475], ["O", 0.9038, 0.6146, 0.5809], ["O", 0.334, 0.9352, 0.7036], ["Y", 0.1072, 0.0831, 0.8517], ["O", 0.6991, 0.9807, 0.6557], ["O", 0.2131, 0.3984, 0.552], ["O", 0.132, 0.9929, 0.916], ["Y", 0.6089, 0.3364, 0.5648], ["O", 0.963, 0.3052, 0.9487], ["P", 0.6231, 0.1089, 0.9419], ["P", 0.865, 0.3077, 0.5168], ["Y", 0.0723, 0.3687, 0.8963], ["O", 0.2872, 0.2171, 0.5227], ["P", 0.1071, 0.2273, 0.7522], ["O", 0.3963, 0.0409, 0.8789], ["O", 0.287, 0.0656, 0.9559], ["Y", 0.8907, 0.001, 0.5363], ["O", 0.2767, 0.1194, 0.8218], ["P", 0.1667, 0.0984, 0.941], ["O", 0.7521, 0.7553, 0.5761], ["O", 0.8405, 0.8609, 0.9802], ["O", 0.2759, 0.2404, 0.5983], ["P", 0.0407, 0.7596, 0.6897], ["P", 0.0267, 0.1171, 0.6244], ["O", 0.6244, 0.2324, 0.7271], ["O", 0.7881, 0.7985, 0.7216], ["O", 0.3686, 0.556, 0.7043], ["O", 0.22, 0.6965, 0.8201], ["P", 0.7901, 0.5154, 0.9009], ["P", 0.3817, 0.4334, 0.7166], ["O", 0.1633, 0.5333, 0.7658], ["O", 0.7951, 0.6245, 0.9277], ["O", 0.2143, 0.7322, 0.9178], ["O", 0.3875, 0.8541, 0.9746], ["O", 0.9475, 0.8246, 0.5617], ["O", 0.2786, 0.3913, 0.9037], ["P", 0.4013, 0.1116, 0.8399], ["O", 0.3546, 0.4282, 0.4701], ["O", 0.2845, 0.3615, 0.7034], ["O", 0.271, 0.9147, 0.5487], ["O", 0.8033, 0.8641, 0.8721], ["P", 0.1221, 0.6676, 0.942], ["O", 0.1396, 0.1097, 0.6477], ["Y", 0.1603, 0.3111, 0.6581], ["O", 0.0304, 0.1597, 0.7811], ["O", 0.2432, 0.8837, 0.6349], ["O", 0.8023, 0.1218, 0.7384], ["O", 0.3805, 0.8729, 0.4569], ["O", 0.6094, 0.6985, 0.9688], ["O", 0.5896, 0.5253, 0.4765], ["Y", 0.3435, 0.045, 0.7572], ["P", 0.2797, 0.8131, 0.828], ["O", 0.5646, 0.6737, 0.6299], ["O", 0.7366, 0.4253, 0.9307], ["O", 0.629, 0.9792, 0.9364], ["Y", 0.2695, 0.5518, 0.5155], ["Y", 0.8324, 0.9664, 0.6954], ["O", 0.3724, 0.7819, 0.8597], ["P", 0.6031, 0.0669, 0.5165], ["O", 0.9082, 0.3635, 0.4766], ["O", 0.4179, 0.4882, 0.8388], ["O", 0.979, 0.2309, 0.8621], ["O", 0.964, 0.6777, 0.7173], ["O", 0.8978, 0.1827, 0.5171], ["O", 0.4922, 0.3901, 0.921], ["O", 0.4507, 0.6229, 0.7802], ["O", 0.1644, 0.7271, 0.7025], ["O", 0.3687, 0.6889, 0.6005], ["O", 0.4005, 0.4223, 0.7646], ["Y", 0.7256, 0.5997, 0.6165], ["P", 0.3026, 0.3044, 0.5581], ["P", 0.5208, 0.2402, 0.6963], ["O", 0.1128, 0.5556, 0.9177], ["Y", 0.2792, 0.6746, 0.7528], ["O", 0.5203, 0.9733, 0.5004], ["O", 0.4464, 0.231, 0.8472], ["O", 0.2044, 0.9022, 0.848], ["O", 0.0864, 0.5214, 0.499], ["P", 0.8252, 0.6753, 0.7189], ["O", 0.9793, 0.4454, 0.794], ["O", 0.9508, 0.9925, 0.8372], ["O", 0.7111, 0.4199, 0.6108], ["O", 0.7296, 0.1433, 0.9681], ["O", 0.0967, 0.1211, 0.9796], ["O", 0.6436, 0.1181, 0.4761], ["O", 0.4454, 0.6282, 0.5198], ["Y", 0.2735, 0.5811, 0.8739], ["Y", 0.733, 0.8122, 0.9298], ["O", 0.0145, 0.2478, 0.616], ["O", 0.437, 0.8152, 0.6573], ["O", 0.4189, 0.3606, 0.5595], ["O", 0.626, 0.5469, 0.5503], ["O", 0.8639, 0.6902, 0.5116], ["O", 0.1553, 0.3271, 0.7812], ["O", 0.2447, 0.7267, 0.4956], ["O", 0.1571, 0.6447, 0.5676], ["P", 0.7591, 0.2413, 0.7277], ["O", 0.1556, 0.6455, 0.9866], ["P", 0.4736, 0.7521, 0.6156], ["O", 0.1316, 0.4757, 0.63], ["O", 0.9185, 0.0815, 0.6458], ["O", 0.7886, 0.6188, 0.6793], ["Y", 0.8586, 0.1828, 0.8094], ["O", 0.354, 0.3406, 0.9761], ["O", 0.2051, 0.1535, 0.7395], ["O", 0.0119, 0.737, 0.9453], ["O", 0.1642, 0.1961, 0.9105], ["O", 0.7334, 0.3166, 0.5112], ["O", 0.7563, 0.059, 0.8417], ["O", 0.6189, 0.7248, 0.502], ["O", 0.4684, 0.0542, 0.8055], ["O", 0.5155, 0.1403, 0.9661], ["O", 0.6351, 0.1832, 0.9039], ["O", 0.0457, 0.0514, 0.5838], ["P", 0.5745, 0.6056, 0.5135], ["O", 0.787, 0.3164, 0.7642], ["Y", 0.6004, 0.0514, 0.6125], ["Y", 0.3135, 0.9023, 0.9111], ["O", 0.7096, 0.5348, 0.8646], ["O", 0.5531, 0.2129, 0.6534], ["Y", 0.2487, 0.0464, 0.5919], ["O", 0.3162, 0.8503, 0.7847], ["O", 0.5356, 0.1474, 0.5439], ["O", 0.8405, 0.9208, 0.4746], ["Y", 0.2026, 0.649, 0.6325], ["P", 0.3724, 0.4104, 0.9352], ["O", 0.9026, 0.3683, 0.5555], ["P", 0.349, 0.9178, 0.6587], ["Y", 0.8276, 0.2344, 0.9076], ["O", 0.798, 0.6054, 0.7567], ["O", 0.0064, 0.8805, 0.6978], ["Y", 0.1247, 0.8156, 0.5341], ["O", 0.1505, 0.4633, 0.8388], ["O", 0.8682, 0.0445, 0.9063], ["O", 0.0334, 0.7243, 0.6452], ["Y", 0.4137, 0.8232, 0.5222], ["O", 0.7568, 0.309, 0.8461], ["O", 0.5902, 0.4561, 0.7983], ["O", 0.4305, 0.1722, 0.7164], ["P", 0.8434, 0.986, 0.865], ["Y", 0.5786, 0.3442, 0.8637], ["O", 0.5074, 0.8453, 0.5853], ["P", 0.8641, 0.7223, 0.5572], ["O", 0.4931, 0.3757, 0.6978], ["Y", 0.8258, 0.2861, 0.6237], ["P", 0.1076, 0.4491, 0.7943], ["O", 0.0476, 0.963, 0.4997], ["O", 0.052, 0.281, 0.715]]}, "definitions": "The barrier for holes is the channel's valence edge less the insulator's, and that for electrons is the insulator's conduction edge less the channel's. By our own rule, the glass's valence edge passes over one filled level for every 20 anions, which in oxides usually puts it 0.2 to 0.7 eV under the highest, and with nitrogen can put it further. Its conduction edge passes over up to as many empty levels that are spread over fewer than ten atoms.", "run_times": ["r²SCAN and HSE06 on the channel's crystal in our DFT code (8 atoms): 279 s on 16 vCPUs (AMD EPYC).", "melt, quench and vibrations of the glass with PET-MAD, 6 runs (102 atoms): 1,425 to 1,885 s each on 4 vCPUs (Intel Xeon).", "r²SCAN relaxation of the glass in our DFT code, 6 runs (102 atoms): 264 to 601 s each on 16 vCPUs (AMD EPYC, Intel Xeon).", "levels of the glass in our DFT code, once with HSE06 and twice with dielectric-dependent PBE0, 6 runs (102 atoms): 169 to 308 s each on 16 vCPUs (AMD EPYC).", "melt and quench of the insulator on the channel with PET-MAD, 10 runs (244 atoms): 565 to 1,454 s each on 16 vCPUs (AMD EPYC, Intel Xeon).", "r²SCAN relaxation of the stack in our DFT code, 10 runs (244 atoms): 265 to 715 s each on 16 vCPUs (AMD EPYC, Intel Xeon)."]}